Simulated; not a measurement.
{"formula": "GaSb4F13", "space_group": "I-4", "property": "relaxed structure and formation energy", "method": {"name": "r²SCAN", "program": "our DFT code", "known_error": "On oxides and halides in our tests, it missed measured formation enthalpies by 0.07 eV per atom and volumes by 1% on average. Its competing phases and elements may have used any of our builds. Put on one zero, their energies agreed within 0.13 meV per atom in nine of ten, but about one magnetic run in fifty ended in another state."}, "notes": ["A learned potential took the relaxation's first steps, and DFT finished it. No distortion of lower symmetry was looked for, except any that an order of spins or orbitals brings, so the crystal may be unstable against one.", "The values with spin–orbit coupling rest on a further run, with no atom moved. All the others leave it out. In our tests on six compounds, our DFT code and VASP differed by 0.01 eV per atom on average in the coupling's effect on the formation energy.", "The hull is built from a list of measured and predicted phases of these elements, in the same method. Most of those were relaxed by a learned potential and then loosely by DFT, which in a few left the potential's cell as it was.", "A label such as F1 counts that element's sites, in the structure's order.", "The formation energy is relative to α-Ga, rhombohedral Sb and F₂ molecules.", "Our list of phases has no other structure of this formula, so none was compared.", "The gap of a halide in r²SCAN is typically 25 to 35% too narrow, by our tests."], "values": {"formation_energy_eV_per_atom": -2.385, "energy_above_hull_meV_per_atom": 99, "cohesive_energy_eV_per_atom": 3.74, "band_gap_eV": 5.13, "gap_is_direct": false, "least_direct_gap_eV": 5.24, "density_g_per_cm3": 4.61, "volume_Å3_per_atom": 16.08, "magnetic_order": "none", "formation_energy_with_spin_orbit_eV_per_atom": -2.374, "band_gap_with_spin_orbit_eV": 5.08, "least_direct_gap_with_spin_orbit_eV": 5.19, "dimensions_of_bonding": 3, "is_polar": false, "nearest_neighbours_Å": {"Sb–F": 1.95, "Ga–F": 2.63}, "neighbours": {"Ga": "8 F (4 at 2.63 and 4 at 2.96 Å)", "Sb": "6 F (3 at 1.95 to 1.99 and 3 at 2.50 to 2.70 Å) [SbF₃ trigonal pyramid; 2 more F at 2.99 to 3.07 Å]", "F1": "4 Sb at 2.50 Å", "F2": "2 Sb at 1.99 and 2.70 Å and 1 Ga at 2.63 Å", "F3": "2 Sb at 1.98 and 2.70 Å (128° apart)", "F4": "1 Sb at 1.95 Å and 1 Ga at 2.96 Å (Sb–F–Ga 119°)"}, "shortest_distances_of_other_pairs_Å": {"Sb–Sb": 3.89}, "lowest_mixture_of_other_formulas": [{"formula": "SbF3", "space_group": "Ama2", "share_of_atoms": 0.741, "formation_energy_eV_per_atom": -2.482, "structure_is_from": "the Materials Project"}, {"formula": "GaF3", "space_group": "R-3c", "share_of_atoms": 0.222, "formation_energy_eV_per_atom": -2.903, "structure_is_from": "the Materials Project"}, {"formula": "Sb", "share_of_atoms": 0.037}], "energy_above_that_mixture_meV_per_atom": 99}, "structure": {"cell": {"a": 9.554, "c": 6.341}, "sites": [["Ga", "2a", 0, 0, 0], ["Sb", "8g", 0.0251, 0.2979, 0.4984], ["F", "2c", 0, 0.5, 0.25], ["F", "8g", 0.0689, 0.8508, 0.6674], ["F", "8g", 0.0847, 0.3688, 0.9005], ["F", "8g", 0.0981, 0.7693, 0.2749]], "relaxed_in": "r²SCAN", "before_relaxation": {"source": "a guess, made by putting other elements into another crystal's structure, and relaxing or resizing it with learned potentials", "space_group": "I-4", "cell": {"a": 9.523, "c": 6.312}, "sites": [["Ga", "2a", 0, 0, 0], ["Sb", "8g", 0.0264, 0.2975, 0.4985], ["F", "2c", 0, 0.5, 0.25], ["F", "8g", 0.0712, 0.8512, 0.6683], ["F", "8g", 0.0842, 0.3682, 0.9011], ["F", "8g", 0.099, 0.77, 0.2746]]}}, "notes_on_the_results": {"notes": ["Through its 8 F, Ga shares edges with 4 Sb, and corners with 4 Sb. Through its 6 F, Sb shares an edge with 1 Ga, and corners with 1 Ga and 7 Sb (Sb–F–Sb 102 to 128°).", "The relaxed crystal is itself among the listed phases, one built by analogy with a form of TlSb₄F₁₃.", "No moments survive from a start with parallel spins.", "The band gap is indirect, from Γ to the zone-boundary point k = (1, 0, 0). The least direct gap lies at the zone-boundary point k = (1, 0, 0). Here k is in the reciprocal axes of the conventional cell."]}, "run_times": {"relaxation_and_ground_state": ["The learned potential PET-MAD, first guess at the structure, which DFT may not use (18 atoms): 16 s on 4 vCPUs (AMD EPYC).", "Our DFT code, r²SCAN single point, 2 runs (18 atoms): 8 s (3×3×3 k-mesh) and 16 s (32 k-points, spin-polarised) on 4 vCPUs (AMD EPYC).", "Our DFT code, r²SCAN relaxation (18 atoms, 32 k-points, 8 steps): 25 s on 4 vCPUs (AMD EPYC).", "Our DFT code, r²SCAN relaxation (18 atoms, 160 k-points, 2 steps): 10 s on 16 vCPUs (AMD EPYC).", "Our DFT code, r²SCAN single point with band energies (18 atoms, 32 k-points, bands at 45 k-points): 11 s on 16 vCPUs (AMD EPYC).", "Our DFT code, r²SCAN single point with band energies (18 atoms, 32 k-points, bands at 12 k-points): 14 s on 4 vCPUs (AMD EPYC).", "Our DFT code, r²SCAN+SOC single point with band energies (18 atoms, 3×3×3 k-mesh, bands at 9 k-points): 14 s on 16 vCPUs (AMD EPYC).", "Together these used 15 vCPU-minutes."]}}